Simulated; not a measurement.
{"step": "Co(tmeda)Cl2* + Al* → Co(tmeda)Cl* + AlCl*", "abbreviations": {"tmeda": "tetramethylethylenediamine, C6H16N2"}, "face": "CoAl(110)", "about": "Part of a network of reactions for the thermal atomic layer deposition of CoAl on itself. The slab was cut from the crystal at rev-vdW-DF2's lattice (a = 2.839 Å), and is 6.2 Å thick, with its lowest 50% of atoms held and Al and Co outermost. It's the face that NiAl and RhAl have lowest in rev-vdW-DF2, and its surface energy is 5% above that of CoAl's own lowest, (210), at the middle of the film's range of chemical potentials. In rev-vdW-DF2's tests of this slab with Cl, CO and an adatom, a finer k-mesh than the energies' moved an energy of adsorption by up to 0.02 eV (0.8%), a wider cell (where the site was the same) by 0.006 eV (0.3%), and more held layers by 0.04 eV (1.9%), where the percentages are of those energies' mean size. The clean slab has no moment in rev-vdW-DF2, but r²SCAN+rVV10 has a magnetic state that is 41 meV an atom lower, which isn't used.", "method": "Plane-wave PAW DFT in our DFT code. rev-vdW-DF2 made the structures and vibrations, from starts that learned potentials proposed, and r²SCAN+rVV10, optB88-vdW and RPBE are single points on those structures. optB88-vdW is close kin to rev-vdW-DF2, so their agreement shows little, and RPBE has no dispersion, so it binds large fragments too weakly. A star marks what is adsorbed. Each fragment is alone in its cell on a clean face, where a film that grows is crowded and rough. Energies are electronic, with no zero-point energy unless they say so. The slab is Al56Co56, with its lowest 56 atoms held, in a cell of 1.60 nm² by 25 Å, with a dipole correction. Its k-mesh is 2×2 shifted for structures and 2×2 shifted for energies, which are extrapolated from a Gaussian smearing of 0.2 eV. Each energy had a search for lower electronic states. rev-vdW-DF2's also tested for a magnet, and the other methods have spin only where it found one. Wavenumbers are with the slab held still, so by the reduced mass the stretch of a bond to one of its atoms is too low, by up to about half where that atom is much the lighter. Reactants and products are each at their lowest found, and apart, from runs that aren't among those timed here. For a metal complex that any cycle doses, a whole silane, H2, O2, O3 and N2O, that is only among the forms in which it lands from the gas. Atoms count as bonded within 1.22 times the sum of their covalent radii plus 0.1 Å, and hollows of different stacking aren't told apart.", "search": "The learned potential PET-MAD began 36 scans and 80 guesses with the bonds half made, and refined the lowest, which it also tried at 24 other places. Another learned potential climbed from 32 copies of the lowest tops. DFT tried 2 of the lowest paths, and a lower one may exist. Moves between sites and conformers are taken to be faster than the step. One calculator jumped between all these structures, which is the likely cause of any warning on its trajectory's energy.", "known_errors": ["Against 15 barriers of small molecules on Ru, Rh, Ir and NiAl, derived from measurements (three are those of functionals that match molecular beams, one of them RPBE), the mean absolute error was 0.41 eV (46% of the mean size) in rev-vdW-DF2, 0.50 (55%) in r²SCAN+rVV10, 0.35 (39%) in optB88-vdW and 0.16 (18%) in RPBE. On average rev-vdW-DF2 put the 7 from the gas 0.56 eV (77%) too low, the 5 splittings on the surface 0.29 eV (31%) too low and the 3 recombinations 0.28 eV (22%) too high. In rev-vdW-DF2, 29 differences between them of over 0.2 eV (0.87 on average) were 58% off, and 86% had the right sign. So rev-vdW-DF2 missed our pass mark (0.2 eV and 25%, with differences under 50% off and 85% right in sign). RPBE met it. Trends between faces are barely tested. No measured case had a halogen, a precursor or a large ligand, or was on Mo or a silicide.", "In all 26 whole reactions that were checked against tabulated enthalpies (of metal halides, carbonyls and RuO₄), all four methods put the way from the gaseous precursor to the film too far uphill, by a mean 1.6 to 1.9 eV a molecule (47% to 57% of the mean size). Their spread doesn't show this error, and how it's shared among the steps is unknown.", "A random 162 steps were searched again on PET-MAD alone, about three times as hard and from another seed. In rev-vdW-DF2 its top was over 0.1 eV lower (about 14% of a typical barrier) in 24, and that much higher in 11. Only 10 of the lower ones were converged saddles that lead to the products, and those were at most 0.5 eV lower.", "As a test of the program alone, VASP made r²SCAN+rVV10 single points on the same structures for 1099 steps of smaller fragments without spin. Its barriers differed from our DFT code's by a mean 0.004 eV (0.6% of their mean size), and by at most 0.03."], "outcome": "On the lowest proposed path DFT couldn't converge this step's saddle, so the barrier is only an estimate, which may be too high or too low. The top is no stationary point: DFT relaxed it with its reacting coordinates held where PET-MAD's path was highest, and with springs on any other bond within the adsorbate that was about to part. ", "reaction_energy_eV": {"rev-vdW-DF2": -1.47, "optB88-vdW": -1.5, "RPBE": -1.77, "signs": "agree"}, "in_rev-vdW-DF2": {"apart": {"Co(tmeda)Cl2*": "Co to 1 Al and 1 Co; Cl to 2 Al and 1 Co; Cl to 1 Co", "Al*": "Al to 2 Al and 2 Co", "AlCl*": "Al to 2 Al and 2 Co", "Co(tmeda)Cl*": "Co to 2 Al and 1 Co; Cl to 1 Co"}, "at_the_top": {"bonds_to_the_slab_Å": {"Cl26–Co(s)": [2.33], "Al28–Co(s)": [2.26, 2.42], "Al28–Al(s)": [2.7, 2.83]}, "own_bonds_Å": {"Co1–N6": 2.04, "C2–N6": 1.49, "N6–C7": 1.49, "N6–C11": 1.5, "C11–C14": 1.51, "Co1–N17": 2.01, "C14–N17": 1.49, "N17–C18": 1.49, "N17–C22": 1.48, "Co1–Cl26": 2.19, "Co1–Cl27": 2.23, "Cl27–Al28": 2.77}, "bader_charge_e": 0.63, "bader_charges_e": {"Co1": 0.72, "C2": 0.3, "N6": -0.92, "C7": 0.26, "C11": 0.29, "C14": 0.29, "N17": -0.92, "C18": 0.29, "C22": 0.27, "Cl26": -0.57, "Cl27": -0.68, "Al28": 0.95}, "work_function_eV": {"clean": 5.01, "with_it": 3.3}, "d_band_centre_of_the_bonded_atoms_when_clean_eV": -0.72, "moment_of_the_cell_μB": 0.89, "largest_move_of_a_slab_atom_Å": 0.15, "structure_Å": "Co1 0.00 0.00 3.28; C2 -1.81 1.22 5.32; H3 -2.68 0.75 4.85; H4 -1.36 0.50 6.02; H5 -2.12 2.12 5.87; N6 -0.82 1.58 4.28; C7 -1.50 2.44 3.27; H8 -0.78 2.79 2.52; H9 -2.28 1.86 2.76; H10 -1.96 3.32 3.77; C11 0.28 2.36 4.92; H12 0.39 2.00 5.96; H13 0.01 3.43 4.98; C14 1.56 2.16 4.15; H15 2.42 2.60 4.69; H16 1.51 2.63 3.15; N17 1.77 0.70 3.94; C18 2.02 -0.01 5.22; H19 1.14 0.04 5.88; H20 2.89 0.43 5.74; H21 2.22 -1.07 5.00; C22 2.99 0.53 3.11; H23 3.22 -0.53 2.99; H24 2.82 0.98 2.12; H25 3.84 1.06 3.59; Cl26 0.97 -1.65 2.22; Cl27 -1.99 -0.98 3.03; Al28 -2.54 -3.35 1.70; Co(s) 0.78 -1.15 -0.06; Al(s) -1.47 -5.29 -0.05; Al(s) -3.89 -1.89 -0.12; Co(s) -3.80 -4.38 -0.07; Co(s) -1.52 -2.79 -0.24"}}, "notes": ["Whatever has over nine atoms other than H is in a wider cell than the rest. Each energy is taken against its own cell's clean slab.", "Past the top further bonds part, to give Co(tmeda)* + AlCl* + Cl*, so the path doesn't end at the equation's products, and any backward rate follows only from detailed balance."], "doubts": ["Some of these results are doubtful; see the notes after them."], "notes_on_the_results": {"doubts": ["Co(tmeda)Cl2* has a moment, but r²SCAN+rVV10 would make the whole slab a magnet. So that method ran without spin, and its energy includes rev-vdW-DF2's change with spin, of -0.65 eV.", "Co(tmeda)Cl2* has a moment in RPBE that differs from rev-vdW-DF2's by over 2 μB, so that energy may include the slab's own magnetism.", "Co(tmeda)Cl* has a moment, but r²SCAN+rVV10 would make the whole slab a magnet. So that method ran without spin, and its energy includes rev-vdW-DF2's change with spin, of -0.22 eV.", "The top has a moment, but r²SCAN+rVV10 would make the whole slab a magnet. So that method ran without spin, and its energy includes rev-vdW-DF2's change with spin, of -0.05 eV."]}, "run_times": ["a search for a fragment's poses with the learned potential PET-MAD (139 atoms): 1,098 s on 16 vCPUs (AMD EPYC).", "a search for a step's saddles with the learned potential PET-MAD (140 atoms): 8,598 s on 16 vCPUs (Intel Xeon).", "rev-vdW-DF2 search for a saddle and its ends in our DFT code, with the learned potential PET-MAD choosing the steps, 2 runs (140 atoms): 2,603 to 32,618 s each on 16 vCPUs (AMD EPYC, Intel Xeon).", "rev-vdW-DF2 relaxation of a slab in our DFT code (112 atoms): 90 s on 16 vCPUs (AMD EPYC).", "rev-vdW-DF2 single point on a slab in our DFT code, with a search for lower electronic states, 4 runs (112 to 140 atoms): 39 to 1,474 s each on 16 vCPUs (AMD EPYC, Intel Xeon).", "r²SCAN+rVV10 single point on a slab in our DFT code, with a search for lower electronic states, 2 runs (112 to 140 atoms): 207 to 229 s each on 16 vCPUs (AMD EPYC).", "optB88-vdW single point on a slab in our DFT code, with a search for lower electronic states, 2 runs (112 to 140 atoms): 59 to 3,216 s each on 16 vCPUs (AMD EPYC).", "RPBE single point on a slab in our DFT code, with a search for lower electronic states, 2 runs (112 to 140 atoms): 37 to 951 s each on 16 vCPUs (AMD EPYC).", "searches for saddles and their ends with a learned potential, and not DFT (140 atoms): 35 s on one shared H100.", "rev-vdW-DF2 force constants of an adsorbate by finite differences in our DFT code, 5 runs (140 atoms): 2,264 to 4,529 s each on 16 vCPUs (AMD EPYC, Intel Xeon)."]}